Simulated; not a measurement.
{"material": "amorphous Al₂Ca₂O₅ on Si", "family": "amorphous insulators on silicon, germanium and other cubic channels", "design": {"channel": "Si", "host": "Al", "guest": "Ca", "share": 0.5, "nitrogen": 0}, "what": "one cell of amorphous Al₂Ca₂O₅", "formula": "Al26Ca26O65", "method": "Quenched from the melt with the learned potential PET-MAD, which also gave the vibrations, and relaxed with its cell in r²SCAN (our DFT code). The gap with vibrations is from one snapshot, so its difference from the gap at rest is noisy. A gap is at Γ. It passes over one filled level for every 20 anions, and up to as many empty ones that are spread over fewer than ten atoms. Our DFT code is version 0.2.0, and VASP is version 6.6.1, in our patched build r10. PET-MAD gives forces in two ways, as the gradient of its energy and by a quicker direct prediction, which needn't agree with it. This cell was quenched with the gradient, and the glasses in the method's own check against measurements with the direct forces. The optical permittivity is from r²SCAN in VASP.", "check_against_measurements": {"summary": "This method failed its check, against internal photoemission from one group on 12 channels and photoemission from seven groups on silicon. Between channels, a change in the insulator's conduction edge over the channel's valence edge was 0.68 eV off (root mean square), where 0.5 was allowed and predicting no change gives 0.70. A change of insulator was 0.69 eV off for electrons, against 0.64, and 0.87 for holes, against 0.92. Without silica, both were about twice as far off as predicting no change. Against internal photoemission, the conduction edges of insulators other than silica lay 0.5 eV too low on silicon, on average, and 0.5 eV too high on germanium. Barriers for holes were 0.7 eV too high on average, and Al₂O₃'s and HfO₂'s on silicon 0.9 to 2.3 eV too high. Nine of the alloy channels weren't compared, SiGe among them. The channel's gap, which the barrier for electrons subtracts, is unchecked, as are the density, the permittivity and the bonds.", "properties": {}}, "caveats": ["By our own rule, a cell is partly crystallised if its cations' strongest Bragg peak is over half a perfect crystal's. Glassy ones have 0.15 to 0.4 of it, and some lie between.", "The hybrid's gaps of these glasses can miss those of real films by about 2 eV either way. Silica's is 9.9 eV against a measured 8.9 (Afanas'ev and Stesmans, 2000)."], "quench_ps": 13.8, "partly_crystallised": false, "density_g_cm3": 2.787, "optical_permittivity_zz": 2.797, "gap_ev": {"r2scan": 3.704, "hse06": 4.691, "dielectric_dependent_pbe0": 6.392, "dielectric_dependent_pbe0_with_vibrations": 6.115}, "cations": {"Al": {"anions_around": 4.038, "median_bond_angstrom": 1.763}, "Ca": {"anions_around": 5.346, "median_bond_angstrom": 2.363}}, "largest_force_left_ev_angstrom": 0.038, "structure_from_learned_potential": {"lattice_angstrom": [[11.865, 0.0, 0.0], [0.0, 11.865, 0.0], [0.0, 0.0, 11.865]], "sites_fractional": [["O", 0.5001, 0.2313, 0.7322], ["Al", 0.3209, 0.2579, 0.9964], ["O", 0.065, 0.2285, 0.9291], ["O", 0.2549, 0.6204, 0.6428], ["Al", 0.7799, 0.796, 0.9773], ["O", 0.2424, 0.1658, 0.0759], ["Al", 0.5433, 0.3673, 0.6959], ["Ca", 0.1812, 0.6476, 0.4686], ["O", 0.2835, 0.2473, 0.8503], ["Al", 0.645, 0.857, 0.3758], ["Ca", 0.4475, 0.5214, 0.4289], ["O", 0.7303, 0.8208, 0.2598], ["O", 0.0791, 0.4444, 0.0617], ["Ca", 0.9228, 0.5481, 0.0913], ["O", 0.7706, 0.1848, 0.3098], ["O", 0.4329, 0.7099, 0.789], ["O", 0.2844, 0.8531, 0.684], ["O", 0.9261, 0.3035, 0.7796], ["Ca", 0.2919, 0.9731, 0.0945], ["Al", 0.1822, 0.168, 0.5477], ["O", 0.1064, 0.25, 0.4481], ["O", 0.5508, 0.6384, 0.1217], ["O", 0.8148, 0.9342, 0.0164], ["O", 0.6424, 0.6645, 0.6827], ["O", 0.3214, 0.395, 0.0403], ["Al", 0.9405, 0.6989, 0.754], ["Ca", 0.7433, 0.8569, 0.6875], ["Ca", 0.0834, 0.859, 0.6277], ["Al", 0.5421, 0.6067, 0.779], ["Al", 0.0955, 0.1543, 0.0587], ["O", 0.3065, 0.3797, 0.4704], ["Ca", 0.9785, 0.1193, 0.7301], ["O", 0.1738, 0.4376, 0.8406], ["Al", 0.0422, 0.9422, 0.1849], ["Ca", 0.6683, 0.6216, 0.2785], ["O", 0.452, 0.1978, 0.9641], ["O", 0.9101, 0.773, 0.6271], ["Al", 0.2026, 0.472, 0.9881], ["O", 0.3512, 0.8179, 0.1919], ["Ca", 0.9867, 0.4069, 0.6326], ["O", 0.8486, 0.1663, 0.9799], ["O", 0.4801, 0.9833, 0.0504], ["O", 0.1071, 0.991, 0.7734], ["Ca", 0.7942, 0.2731, 0.1405], ["O", 0.8529, 0.3967, 0.9944], ["Ca", 0.8148, 0.6196, 0.5492], ["O", 0.9313, 0.9867, 0.2711], ["Al", 0.7859, 0.0461, 0.9203], ["O", 0.4659, 0.4825, 0.7463], ["Al", 0.417, 0.2689, 0.4885], ["Al", 0.3793, 0.7828, 0.3357], ["O", 0.244, 0.8744, 0.9291], ["O", 0.3207, 0.8841, 0.4284], ["O", 0.0937, 0.8098, 0.4334], ["O", 0.8666, 0.4312, 0.4924], ["Ca", 0.3947, 0.5418, 0.1537], ["Al", 0.1457, 0.2913, 0.8183], ["O", 0.8766, 0.6169, 0.3531], ["O", 0.3125, 0.6449, 0.3314], ["O", 0.5116, 0.4494, 0.2679], ["O", 0.3312, 0.1627, 0.5461], ["O", 0.366, 0.0333, 0.7907], ["Al", 0.0682, 0.3642, 0.1844], ["Ca", 0.6626, 0.1247, 0.7067], ["O", 0.0257, 0.7963, 0.1543], ["O", 0.0691, 0.0114, 0.0571], ["O", 0.6223, 0.5587, 0.8933], ["Ca", 0.2417, 0.6956, 0.86], ["Ca", 0.9172, 0.7967, 0.3285], ["O", 0.4475, 0.7059, 0.5441], ["Al", 0.5558, 0.1047, 0.0187], ["Al", 0.4062, 0.1693, 0.8196], ["Al", 0.6569, 0.1389, 0.4012], ["O", 0.2422, 0.6088, 0.0258], ["O", 0.1352, 0.0286, 0.515], ["O", 0.5271, 0.7747, 0.337], ["Ca", 0.5095, 0.9022, 0.855], ["O", 0.6907, 0.7967, 0.5025], ["O", 0.191, 0.3816, 0.2594], ["Al", 0.1802, 0.9299, 0.4047], ["Ca", 0.4137, 0.9809, 0.5825], ["Al", 0.2461, 0.9464, 0.8], ["Ca", 0.2979, 0.4438, 0.6785], ["O", 0.019, 0.2246, 0.1645], ["O", 0.5007, 0.3713, 0.5538], ["O", 0.6297, 0.0004, 0.3616], ["Ca", 0.7577, 0.0078, 0.202], ["O", 0.5752, 0.9531, 0.6831], ["O", 0.6342, 0.5725, 0.4642], ["O", 0.7072, 0.1725, 0.5336], ["O", 0.1657, 0.9687, 0.2627], ["O", 0.6256, 0.1753, 0.1261], ["O", 0.9426, 0.4194, 0.2473], ["O", 0.0736, 0.7408, 0.7968], ["Al", 0.9417, 0.4874, 0.3794], ["Al", 0.1747, 0.374, 0.4025], ["Al", 0.637, 0.6453, 0.0071], ["Ca", 0.0287, 0.8808, 0.9224], ["O", 0.6396, 0.0664, 0.9036], ["O", 0.9084, 0.5594, 0.7178], ["O", 0.6871, 0.373, 0.6964], ["O", 0.8557, 0.7691, 0.8554], ["O", 0.5178, 0.2111, 0.3918], ["O", 0.1324, 0.2469, 0.6748], ["O", 0.8274, 0.0235, 0.7791], ["Al", 0.5928, 0.6913, 0.5443], ["Al", 0.9199, 0.2839, 0.925], ["O", 0.6305, 0.7898, 0.9601], ["Ca", 0.7794, 0.4673, 0.8232], ["Al", 0.3587, 0.7248, 0.6581], ["Ca", 0.6934, 0.3627, 0.5046], ["Ca", 0.4908, 0.2766, 0.2193], ["Ca", 0.9611, 0.1569, 0.3484], ["Ca", 0.1947, 0.7172, 0.1743], ["Ca", 0.5345, 0.8289, 0.142], ["O", 0.0815, 0.4869, 0.4449], ["O", 0.7795, 0.6635, 0.0542]]}, "structure_after_r2scan": {"lattice_angstrom": [[11.799, 0.025, -0.142], [0.025, 11.827, -0.186], [-0.142, -0.186, 11.889]], "sites_fractional": [["O", 0.4918, 0.2378, 0.7351], ["Al", 0.3129, 0.2546, 0.9987], ["O", 0.0724, 0.2319, 0.9462], ["O", 0.2532, 0.6155, 0.6445], ["Al", 0.7817, 0.8001, 0.9725], ["O", 0.2476, 0.1614, 0.0851], ["Al", 0.5461, 0.3677, 0.6966], ["Ca", 0.1878, 0.644, 0.4655], ["O", 0.2719, 0.2449, 0.8526], ["Al", 0.6463, 0.8557, 0.3744], ["Ca", 0.4488, 0.5154, 0.433], ["O", 0.7294, 0.8178, 0.2582], ["O", 0.0807, 0.4543, 0.0717], ["Ca", 0.9231, 0.5557, 0.1047], ["O", 0.7698, 0.1854, 0.3126], ["O", 0.4324, 0.7137, 0.7907], ["O", 0.2799, 0.8512, 0.6811], ["O", 0.9604, 0.3051, 0.7887], ["Ca", 0.2941, 0.9697, 0.096], ["Al", 0.1838, 0.1667, 0.5456], ["O", 0.1082, 0.2462, 0.4445], ["O", 0.559, 0.6364, 0.1192], ["O", 0.8164, 0.94, 0.0135], ["O", 0.6415, 0.6728, 0.6833], ["O", 0.3173, 0.3938, 0.0437], ["Al", 0.9387, 0.7028, 0.7515], ["Ca", 0.7429, 0.8606, 0.6867], ["Ca", 0.0822, 0.855, 0.6235], ["Al", 0.5435, 0.612, 0.7758], ["Al", 0.0995, 0.1502, 0.0673], ["O", 0.3089, 0.3767, 0.476], ["Ca", 0.9749, 0.118, 0.7105], ["O", 0.1682, 0.4393, 0.8434], ["Al", 0.0381, 0.9346, 0.1836], ["Ca", 0.6609, 0.6132, 0.2845], ["O", 0.4468, 0.1971, 0.9643], ["O", 0.9091, 0.7728, 0.6238], ["Al", 0.2, 0.4743, 0.9905], ["O", 0.3547, 0.8137, 0.1897], ["Ca", 0.9954, 0.4167, 0.6355], ["O", 0.8482, 0.1725, 0.9779], ["O", 0.4828, 0.9829, 0.0511], ["O", 0.1038, 0.9951, 0.7673], ["Ca", 0.7942, 0.2748, 0.1408], ["O", 0.8568, 0.4002, 0.9971], ["Ca", 0.8114, 0.6193, 0.5483], ["O", 0.9303, 0.9842, 0.2709], ["Al", 0.7852, 0.0509, 0.9187], ["O", 0.4679, 0.4878, 0.7363], ["Al", 0.4192, 0.264, 0.4872], ["Al", 0.3802, 0.7804, 0.3336], ["O", 0.2452, 0.8815, 0.9243], ["O", 0.3208, 0.8818, 0.4273], ["O", 0.0944, 0.8046, 0.4319], ["O", 0.8693, 0.4309, 0.4957], ["Ca", 0.399, 0.5461, 0.1514], ["Al", 0.1289, 0.2922, 0.8189], ["O", 0.8729, 0.613, 0.3544], ["O", 0.3137, 0.6428, 0.3264], ["O", 0.5175, 0.454, 0.268], ["O", 0.3336, 0.1581, 0.5412], ["O", 0.3642, 0.0352, 0.7841], ["Al", 0.069, 0.3661, 0.1864], ["Ca", 0.6553, 0.1254, 0.7073], ["O", 0.0183, 0.7871, 0.1563], ["O", 0.0685, 0.0073, 0.0611], ["O", 0.623, 0.5602, 0.8889], ["Ca", 0.2404, 0.6976, 0.8609], ["Ca", 0.9154, 0.7937, 0.3292], ["O", 0.4426, 0.7052, 0.545], ["Al", 0.5538, 0.1055, 0.0173], ["Al", 0.3982, 0.1737, 0.8186], ["Al", 0.6549, 0.1374, 0.3984], ["O", 0.2457, 0.6117, 0.0242], ["O", 0.1325, 0.0267, 0.5136], ["O", 0.5283, 0.7694, 0.3389], ["Ca", 0.5075, 0.9034, 0.8545], ["O", 0.69, 0.7983, 0.5022], ["O", 0.1922, 0.3809, 0.2645], ["Al", 0.1785, 0.9255, 0.4043], ["Ca", 0.4088, 0.9767, 0.5844], ["Al", 0.2441, 0.9496, 0.7962], ["Ca", 0.2941, 0.4379, 0.6857], ["O", 0.02, 0.2246, 0.1684], ["O", 0.5107, 0.3636, 0.5518], ["O", 0.6287, 0.9982, 0.3548], ["Ca", 0.7555, 0.0067, 0.2012], ["O", 0.5723, 0.9518, 0.6826], ["O", 0.6322, 0.5725, 0.4689], ["O", 0.7049, 0.166, 0.5347], ["O", 0.1652, 0.9563, 0.2615], ["O", 0.6271, 0.1776, 0.1249], ["O", 0.9417, 0.417, 0.2497], ["O", 0.0729, 0.7459, 0.7945], ["Al", 0.9412, 0.4849, 0.383], ["Al", 0.176, 0.3704, 0.4056], ["Al", 0.6415, 0.6476, 0.0045], ["Ca", 0.0239, 0.8939, 0.9101], ["O", 0.6372, 0.0667, 0.9019], ["O", 0.9055, 0.5619, 0.7187], ["O", 0.6919, 0.3653, 0.7056], ["O", 0.853, 0.7798, 0.8476], ["O", 0.5156, 0.209, 0.3846], ["O", 0.1349, 0.247, 0.6698], ["O", 0.8281, 0.03, 0.7779], ["Al", 0.5897, 0.6962, 0.5446], ["Al", 0.9282, 0.2857, 0.9327], ["O", 0.6305, 0.792, 0.9614], ["Ca", 0.7837, 0.4736, 0.8306], ["Al", 0.3559, 0.7222, 0.6598], ["Ca", 0.6999, 0.3559, 0.5113], ["Ca", 0.4905, 0.2792, 0.2153], ["Ca", 0.9626, 0.158, 0.3433], ["Ca", 0.193, 0.7168, 0.1744], ["Ca", 0.5372, 0.8282, 0.143], ["O", 0.0826, 0.4847, 0.4496], ["O", 0.7881, 0.6659, 0.0397]]}, "run_times": ["r²SCAN and HSE06 on the channel's crystal in our DFT code (8 atoms): 26 s on 16 vCPUs (Intel Xeon).", "melt and quench of the insulator on the channel with PET-MAD, 10 runs (230 atoms): 615 to 1,868 s each on 16 vCPUs (AMD EPYC, Intel Xeon).", "r²SCAN relaxation of the stack in our DFT code, 10 runs (230 atoms): 117 to 334 s each on 16 vCPUs (AMD EPYC, Intel Xeon).", "melt, quench and vibrations of the glass with PET-MAD, on its energy's gradient, 6 runs (117 atoms): 3,481 to 6,362 s each on 4 vCPUs (AMD EPYC).", "r²SCAN relaxation of the glass in our DFT code, 6 runs (117 atoms): 161 to 256 s each on 16 vCPUs (AMD EPYC, Intel Xeon).", "levels of the glass in our DFT code, once with HSE06 and twice with dielectric-dependent PBE0, 6 runs (117 atoms): 196 to 390 s each on 16 vCPUs (AMD EPYC, Intel Xeon)."]}